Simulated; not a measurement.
{"material": "amorphous B₇₀Si₂₂Na₈ oxide", "family": "silicate glasses and oxynitrides", "design": {"base": "B", "second": "Si", "second_percent": 22, "third": "Na", "third_percent": 8, "fourth": null, "fourth_percent": 0, "nitrogen": 0}, "nominal_atomic_percent": {"B": 27.67, "Na": 3.16, "O": 60.47, "Si": 8.7}, "method": "One cell of this glass, which learned potentials quenched from the melt and DFT then relaxed. One cell's values scatter about the glass's. Springs kept the hot anions from pairing. So fast a quench leaves more disorder than a real glass has, and the composition may really crystallise or unmix. VASP then calculated the cells in r²SCAN+rVV10 at one k-point, without spin. A learned potential proposes how the ions follow a strain or a field, and directions in which it slides are pinned. That can leave one cell's modulus a fifth too high. The moduli are Voigt's averages, an upper bound. Neighbours are counted within 1.32 times the cation's usual distance to its three nearest anions, and their means are over the cations. The mean bond length averages each kind of bond's median. The formation energy is from the elements' crystals and molecules, with no correction. The electrons' responses are plain r²SCAN's. The spectrum is of independent electrons on a finer mesh, with the empty bands raised by HSE06's shift. Tauc's line is fitted where α is 30,000 to 200,000 per cm, and no gap is given where it ends well below the cells' lowest transitions. The index is at 633 nm, from ε∞ in a finite field, with that spectrum's dispersion.", "check_against_measurements": {"summary": "Against measurements on dense films and bulk glasses of oxides and oxynitrides, this method's mean error, and its root-mean-square error in a change, were: density 1% low and 5% (45 cases); Young's modulus 18% low and 21% (29 cases); index 1% high and 3% (34 cases); dielectric constant κ 3% low and 37% (76 cases); Tauc gap 13% low and 23% (31 cases, and 1 with no value). Over amorphous materials of all sorts, they were 1% high and 2% for 50 bond lengths, and 1% high and 13% for 53 coordination numbers. No formation energy or thermal conductivity was compared.", "properties": {"density": {"bar": "met", "least_change_taken_as_resolved": "12%"}, "Young's modulus": {"bar": "missed, with an error in a change of 21% (23% among films), against a bar of 11% and 64% for predicting no change", "least_change_taken_as_resolved": "26%"}, "refractive index": {"bar": "missed, with an error in a change of 4.1% among films, against a bar of 3.5% and 19% for predicting no change", "least_change_taken_as_resolved": "7%"}, "dielectric constant κ": {"bar": "missed, with an error in a change of 37% (45% among films), against a bar of 15% and 90% for predicting no change", "least_change_taken_as_resolved": "57%"}, "Tauc gap": {"bar": "missed, with an error in a change of 23%, against a bar of 9% and 39% for predicting no change", "least_change_taken_as_resolved": "26%"}, "mean bond length": {"bar": "missed, with an error in a change of 2.7% among films, against a bar of 2% and 22% for predicting no change", "least_change_taken_as_resolved": "4%"}, "mean coordination number": {"bar": "missed, with an error in a change of 13% (15% among films), against a bar of 10% and 69% for predicting no change", "least_change_taken_as_resolved": "17%"}}}, "atoms_in_the_cell": {"B": 27, "Na": 3, "O": 60, "Si": 9}, "density_g_per_cm3": 2.008, "youngs_modulus_gpa": 28.426, "mean_coordination": 3.436, "mean_bond_length_angstrom": 1.561, "formation_energy_ev_per_atom": -2.623, "bulk_modulus_gpa": 17.586, "shear_modulus_gpa": 11.55, "failures": [], "structure_from_the_learned_potential": {"cubic_cell_side_angstrom": 10.894, "positions_angstrom": {"B": [[8.288, 6.091, 1.593], [6.76, 1.066, 0.128], [10.493, 6.154, 7.315], [10.618, 5.689, 9.744], [8.744, 5.071, 5.954], [8.102, 5.668, 10.038], [1.77, 2.535, 7.798], [10.547, 10.501, 5.94], [2.857, 10.386, 2.213], [9.715, 3.724, 4.466], [0.519, 2.024, 0.844], [10.015, 9.236, 3.932], [7.196, 8.675, 7.626], [2.9, 1.591, 0.962], [8.317, 9.017, 9.787], [4.273, 10.181, 4.262], [2.267, 8.437, 8.923], [2.028, 9.83, 5.288], [5.843, 8.874, 5.579], [4.277, 2.534, 8.471], [5.918, 6.299, 9.122], [7.255, 9.733, 1.1], [6.573, 1.403, 8.489], [6.586, 7.586, 2.195], [10.77, 0.818, 8.069], [7.638, 7.29, 5.771], [0.787, 5.035, 3.803]], "Na": [[7.52, 0.437, 5.94], [4.061, 10.706, 7.409], [9.078, 3.247, 8.191]], "O": [[7.139, 5.622, 9.08], [0.633, 5.687, 10.761], [2.239, 7.687, 10.042], [6.957, 0.157, 1.135], [9.58, 8.89, 9.246], [5.248, 1.554, 8.067], [10.528, 7.986, 4.028], [0.133, 6.257, 8.568], [8.202, 9.249, 0.22], [3.985, 2.251, 1.428], [5.28, 4.509, 0.994], [3.141, 6.048, 0.903], [6.34, 9.439, 6.892], [2.814, 5.231, 9.322], [8.714, 3.793, 5.391], [7.235, 8.845, 8.99], [0.131, 6.947, 6.363], [4.376, 2.848, 9.888], [2.878, 1.877, 8.195], [1.25, 9.324, 8.706], [5.385, 6.96, 1.984], [0.491, 1.966, 7.712], [10.719, 0.412, 9.376], [3.311, 8.441, 8.032], [9.62, 3.069, 3.279], [7.714, 6.855, 2.543], [5.45, 6.738, 7.922], [4.647, 8.08, 5.834], [0.796, 4.512, 2.55], [6.756, 0.712, 9.727], [2.82, 0.22, 1.048], [4.349, 3.782, 7.712], [7.991, 7.717, 7.039], [10.815, 4.521, 4.746], [5.221, 6.565, 10.254], [1.804, 2.283, 0.487], [3.173, 6.061, 6.856], [1.492, 6.141, 4.152], [0.298, 9.458, 0.356], [0.116, 0.906, 1.494], [9.506, 5.234, 7.088], [1.932, 8.479, 5.21], [6.663, 8.926, 2.01], [9.358, 5.134, 9.826], [9.928, 9.837, 2.719], [9.261, 5.194, 1.851], [10.072, 0.091, 7.115], [6.507, 2.356, 0.535], [0.978, 10.633, 5.637], [8.063, 6.05, 5.346], [1.749, 3.858, 7.401], [10.475, 3.032, 0.724], [3.994, 10.236, 2.922], [9.639, 9.94, 5.078], [5.529, 9.999, 4.709], [7.81, 6.279, 0.318], [6.858, 8.03, 4.972], [1.646, 9.857, 2.616], [3.239, 10.446, 5.165], [7.613, 1.718, 7.752]], "Si": [[3.071, 4.734, 7.796], [10.24, 3.946, 2.023], [4.772, 6.021, 0.832], [4.147, 7.331, 7.138], [0.806, 7.356, 4.967], [2.202, 6.135, 10.486], [5.033, 3.015, 0.426], [0.006, 9.708, 9.689], [0.287, 10.229, 1.765]]}}, "structure_relaxed_by_dft": {"cubic_cell_side_angstrom": 10.917, "positions_angstrom": {"B": [[8.35, 6.139, 1.524], [6.799, 1.039, 0.085], [10.493, 6.156, 7.322], [10.644, 5.633, 9.741], [8.76, 5.094, 5.916], [8.135, 5.647, 10.019], [1.759, 2.532, 7.841], [10.51, 10.594, 6.001], [2.85, 10.417, 2.298], [9.714, 3.784, 4.398], [0.587, 2.037, 0.844], [9.964, 9.375, 3.993], [7.261, 8.672, 7.66], [2.97, 1.546, 0.948], [8.393, 8.984, 9.843], [4.25, 10.241, 4.37], [2.283, 8.419, 8.994], [1.981, 9.901, 5.359], [5.859, 8.91, 5.642], [4.294, 2.517, 8.445], [5.93, 6.264, 9.138], [7.281, 9.747, 1.098], [6.577, 1.356, 8.485], [6.599, 7.588, 2.165], [10.78, 0.814, 8.171], [7.672, 7.324, 5.754], [0.75, 5.149, 3.751]], "Na": [[7.264, 0.549, 5.86], [4.018, 10.661, 7.547], [9.059, 3.255, 8.165]], "O": [[7.134, 5.548, 9.101], [0.653, 5.597, 10.743], [2.203, 7.637, 10.09], [6.986, 0.154, 1.116], [9.672, 8.859, 9.328], [5.249, 1.514, 8.037], [10.456, 8.12, 4.149], [0.111, 6.242, 8.578], [8.245, 9.259, 0.241], [4.104, 2.164, 1.342], [5.337, 4.482, 0.964], [3.163, 5.961, 0.876], [6.375, 9.438, 6.96], [2.852, 5.222, 9.291], [8.722, 3.814, 5.341], [7.324, 8.8, 9.028], [0.127, 6.952, 6.387], [4.454, 2.881, 9.845], [2.872, 1.871, 8.238], [1.32, 9.38, 8.823], [5.404, 6.941, 1.963], [0.477, 1.969, 7.814], [10.737, 0.403, 9.48], [3.315, 8.392, 8.09], [9.656, 3.12, 3.212], [7.745, 6.869, 2.483], [5.467, 6.724, 7.942], [4.66, 8.114, 5.885], [0.818, 4.579, 2.516], [6.72, 0.644, 9.719], [2.829, 0.18, 1.102], [4.347, 3.75, 7.648], [8.045, 7.725, 7.032], [10.776, 4.639, 4.68], [5.24, 6.549, 10.272], [1.883, 2.262, 0.479], [3.192, 6.051, 6.831], [1.417, 6.282, 4.094], [0.311, 9.494, 0.433], [0.167, 0.95, 1.537], [9.503, 5.24, 7.068], [1.884, 8.548, 5.292], [6.65, 8.934, 1.982], [9.377, 5.072, 9.813], [9.922, 9.933, 2.755], [9.324, 5.237, 1.769], [10.09, 0.082, 7.225], [6.605, 2.359, 0.442], [0.919, 10.701, 5.673], [8.092, 6.088, 5.306], [1.743, 3.846, 7.399], [10.576, 3.053, 0.685], [3.98, 10.288, 3.028], [9.578, 10.126, 5.108], [5.513, 10.078, 4.825], [7.899, 6.358, 0.237], [6.868, 8.084, 4.988], [1.624, 9.924, 2.714], [3.208, 10.501, 5.265], [7.63, 1.686, 7.774]], "Si": [[3.08, 4.719, 7.762], [10.303, 3.991, 1.962], [4.796, 5.985, 0.82], [4.161, 7.315, 7.162], [0.749, 7.445, 4.999], [2.218, 6.07, 10.488], [5.117, 2.999, 0.361], [0.042, 9.725, 9.782], [0.282, 10.295, 1.826]]}}, "run_times": ["melt and quench on the learned potential PET-MAD-S 1.6, 6 runs (96 to 100 atoms): 2,977 to 4,267 s each on 4 vCPUs (Intel Xeon).", "r²SCAN+rVV10 relaxation in VASP, 6 runs (96 to 100 atoms): 432 to 1,815 s each on 16 vCPUs (AMD EPYC, Intel Xeon).", "r²SCAN response to a field in VASP, 4 runs (96 to 99 atoms): 671 to 1,429 s each on 16 vCPUs (AMD EPYC, Intel Xeon).", "r²SCAN+rVV10 force constants in VASP, 4 runs (96 to 99 atoms): 733 to 1,466 s each on 16 vCPUs (AMD EPYC, Intel Xeon).", "r²SCAN+rVV10 elastic constants in VASP, 4 runs (96 to 99 atoms): 1,080 to 1,579 s each on 16 vCPUs (AMD EPYC, Intel Xeon).", "HSE06 levels in VASP, 4 runs (96 to 99 atoms): 70 to 166 s each on 16 vCPUs (AMD EPYC, Intel Xeon).", "r²SCAN optical spectrum in VASP, 4 runs (96 to 99 atoms): 365 to 825 s each on 16 vCPUs (AMD EPYC, Intel Xeon).", "r²SCAN+rVV10 elastic constants in VASP, with no result, 2 runs: 1,504 to 2,110 s each on 16 vCPUs (AMD EPYC)."]}